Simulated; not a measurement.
{"series": "HfO2 with 2n La on cation sites and n anion vacancies, in a cell of 32 formula units, as a (001) film at -2% strain", "what_changes": "the number n", "about": "These values are gathered from the members' own records, and the series may have further members that aren't given here. A pair of members is compared in the methods that have both. The methods disagree on it if two put it in opposite orders, each by more than any stated margin, and it's otherwise too close to tell if one is within that margin. Signs are counted likewise. A percentage is null where the mean size is within the margin. Agreement between methods doesn't show that they're right.", "quantities": [{"quantity": "the monoclinic (P2₁/c) phase's energy over that of the polar phase in the film's named orientation, in meV per formula unit", "methods_and_checks": ["DFT, from structures that the learned potential PET-MAD proposed. Each semilocal functional has its own relaxations, and any other method is a single point on those of r²SCAN+rVV10. A film is a bulk cell, strained from its own composition's stress-free polar phase. This phase takes its lowest orientation on that plane in r²SCAN+rVV10, while the polar one that it's set against isn't turned. The other methods mostly keep that orientation, which needn't be their lowest. The nearest checks against measurements follow, for r²SCAN+rVV10. The tetragonal phase's energy over the monoclinic's at 0 K, against the heats of that change in hot HfO2 and ZrO2: 28% too high on 2 values (mark 30%); the change is 98% off. This missed our marks. Whether the dopants with which one lab found a high remanent polarisation (Y, La, Sr, Ba, Nd, Sm and Er) favour polar over monoclinic HfO2, at 6.25%, more than those with a low one (Al, Ga, In, Mg, Co and Ni): 42 of 42 pairs go the right way. This met our marks. The order within either group wasn't tested. Which way HfO2's phases move with more Y, Sr, Ba, Mg or Ce, against experiment: 5 of 6 go the right way. This met our marks. The wrong one is Mg's."], "members": [{"member": "n = 0 (Hf32O64)", "r²SCAN+rVV10": -36.4, "r²SCAN": -52.6, "PBEsol": -51.6, "LDA": -40.5, "HSE06": -56.7, "RPA@r²SCAN": -33.0}, {"member": "n = 1 (Hf30La2O63)", "r²SCAN+rVV10": -8.2, "r²SCAN": -22.2, "LDA": -10.7, "HSE06": -26.2}, {"member": "n = 2 (Hf28La4O62)", "note": "The polar phase isn't kept in LDA. Its own record lists a doubt. The cell that is listed as the polar phase is strongly distorted, and lies 25% of the way to the antipolar phase.", "r²SCAN": -2.2, "PBEsol": 2.6, "HSE06": -8.1}]}, {"quantity": "the tetragonal (P4₂/nmc) phase's energy over that of the polar phase in the film's named orientation, in meV per formula unit", "methods_and_checks": ["DFT, from structures that the learned potential PET-MAD proposed. Each semilocal functional has its own relaxations, and any other method is a single point on those of r²SCAN+rVV10. A film is a bulk cell, strained from its own composition's stress-free polar phase. This phase takes its lowest orientation on that plane in r²SCAN+rVV10, while the polar one that it's set against isn't turned. The other methods mostly keep that orientation, which needn't be their lowest. The nearest checks against measurements follow, for r²SCAN+rVV10. The tetragonal phase's energy over the monoclinic's at 0 K, against the heats of that change in hot HfO2 and ZrO2: 28% too high on 2 values (mark 30%); the change is 98% off. This missed our marks. Whether the dopants with which one lab found a high remanent polarisation (Y, La, Sr, Ba, Nd, Sm and Er) favour polar over monoclinic HfO2, at 6.25%, more than those with a low one (Al, Ga, In, Mg, Co and Ni): 42 of 42 pairs go the right way. This met our marks. The order within either group wasn't tested. Which way HfO2's phases move with more Y, Sr, Ba, Mg or Ce, against experiment: 5 of 6 go the right way. This met our marks. The wrong one is Mg's."], "members": [{"member": "n = 0 (Hf32O64)", "r²SCAN+rVV10": 74.9, "r²SCAN": 77.1, "PBEsol": 68.4, "LDA": 60.4, "HSE06": 61.9, "RPA@r²SCAN": 68.8}, {"member": "n = 1 (Hf30La2O63)", "note": "Its own record lists a doubt. The cell that is listed as tetragonal is so only on average. It has distorted with the cell's own period, and only 38% of the Hf and Zr that could have eight bonds keep them. An undistorted tetragonal phase would lie higher.", "r²SCAN+rVV10": 32.9, "r²SCAN": 32.0, "PBEsol": 24.8, "LDA": 20.6, "HSE06": 19.2}, {"member": "n = 2 (Hf28La4O62)", "note": "The polar phase isn't kept in LDA. Its own record lists a doubt. The cell that is listed as the polar phase is strongly distorted, and lies 25% of the way to the antipolar phase. The cell that is listed as tetragonal is so only on average. It has distorted with the cell's own period, and only 43% of the Hf and Zr that could have eight bonds keep them. An undistorted tetragonal phase would lie higher.", "r²SCAN": -18.6, "PBEsol": -24.5, "HSE06": -29.3}]}, {"quantity": "the best-oriented polar phase's energy over that of the polar phase in the film's named orientation, in meV per formula unit", "methods_and_checks": ["DFT, from structures that the learned potential PET-MAD proposed. Each semilocal functional has its own relaxations, and any other method is a single point on those of r²SCAN+rVV10. A film is a bulk cell, strained from its own composition's stress-free polar phase. This phase takes its lowest orientation on that plane in r²SCAN+rVV10, while the polar one that it's set against isn't turned. The other methods mostly keep that orientation, which needn't be their lowest. The nearest checks against measurements follow, for r²SCAN+rVV10. The tetragonal phase's energy over the monoclinic's at 0 K, against the heats of that change in hot HfO2 and ZrO2: 28% too high on 2 values (mark 30%); the change is 98% off. This missed our marks. Whether the dopants with which one lab found a high remanent polarisation (Y, La, Sr, Ba, Nd, Sm and Er) favour polar over monoclinic HfO2, at 6.25%, more than those with a low one (Al, Ga, In, Mg, Co and Ni): 42 of 42 pairs go the right way. This met our marks. The order within either group wasn't tested. Which way HfO2's phases move with more Y, Sr, Ba, Mg or Ce, against experiment: 5 of 6 go the right way. This met our marks. The wrong one is Mg's."], "members": [{"member": "n = 0 (Hf32O64)", "r²SCAN+rVV10": -24.0, "r²SCAN": -22.9, "PBEsol": -22.9, "LDA": -24.3, "HSE06": -34.7, "RPA@r²SCAN": -24.8}, {"member": "n = 1 (Hf30La2O63)", "r²SCAN+rVV10": -23.3, "r²SCAN": -22.1, "PBEsol": -22.4, "LDA": -23.7, "HSE06": -33.1}, {"member": "n = 2 (Hf28La4O62)", "note": "The polar phase isn't kept in LDA. Its own record lists a doubt. The cell that is listed as the polar phase is strongly distorted, and lies 25% of the way to the antipolar phase.", "r²SCAN": -21.1, "PBEsol": -20.1, "HSE06": -27.4}]}, {"quantity": "the polar phase's gap, in eV", "methods_and_checks": ["DFT, from structures that the learned potential PET-MAD proposed. Each semilocal functional has its own relaxations, and any other method is a single point on those of r²SCAN+rVV10. A film is a bulk cell, strained from its own composition's stress-free polar phase. The gap counts a defect's level. The nearest checks against measurements follow. The HSE06 gap, against a film of Hf0.5Zr0.5O2: 6% too high on 1 value (mark 10%). This met our marks."], "members": [{"member": "n = 0 (Hf32O64)", "r²SCAN+rVV10": 4.96, "r²SCAN": 4.97, "PBEsol": 4.35, "LDA": 4.32, "HSE06": 6.13, "G₀W₀@r²SCAN": 6.52}, {"member": "n = 1 (Hf30La2O63)", "r²SCAN+rVV10": 4.05, "r²SCAN": 4.09, "PBEsol": 3.54, "LDA": 3.52, "HSE06": 5.13}, {"member": "n = 2 (Hf28La4O62)", "note": "The polar phase isn't kept in LDA. Its own record lists a doubt. The cell that is listed as the polar phase is strongly distorted, and lies 25% of the way to the antipolar phase.", "r²SCAN+rVV10": 4.41, "r²SCAN": 4.46, "PBEsol": 3.86, "HSE06": 5.56}], "agreement": {"margin": 0.03, "all methods": {"on_each_member's_sign": {"agree": 3, "disagree": 0}, "on_each_pair's_order": {"agree": 3, "disagree": 0}}, "r²SCAN against r²SCAN+rVV10": {"on_each_member's_sign": {"agree": 3, "disagree": 0}, "on_each_pair's_order": {"agree": 3, "disagree": 0}, "mean_difference": 0.0333, "mean_absolute_difference_as_percent_of_the_mean_size": 0.7, "mean_absolute_difference_in_changes_between_members_as_percent_of_their_mean_size": 4.4}, "PBEsol against r²SCAN+rVV10": {"on_each_member's_sign": {"agree": 3, "disagree": 0}, "on_each_pair's_order": {"agree": 3, "disagree": 0}, "mean_difference": -0.557, "mean_absolute_difference_as_percent_of_the_mean_size": 12.4, "mean_absolute_difference_in_changes_between_members_as_percent_of_their_mean_size": 11.0}, "HSE06 against r²SCAN+rVV10": {"on_each_member's_sign": {"agree": 3, "disagree": 0}, "on_each_pair's_order": {"agree": 3, "disagree": 0}, "mean_difference": 1.13, "mean_absolute_difference_as_percent_of_the_mean_size": 25.3, "mean_absolute_difference_in_changes_between_members_as_percent_of_their_mean_size": 9.9}, "LDA against r²SCAN+rVV10": {"on_each_member's_sign": {"agree": 2, "disagree": 0}, "on_each_pair's_order": {"agree": 1, "disagree": 0}, "mean_difference": -0.585, "mean_absolute_difference_as_percent_of_the_mean_size": 13.0, "mean_absolute_difference_in_changes_between_members_as_percent_of_their_mean_size": 12.1}}}, {"quantity": "the barrier to uniform reversal by the tetragonal structure, in meV per formula unit", "methods_and_checks": ["DFT, from structures that the learned potential PET-MAD proposed. Each semilocal functional has its own relaxations, and any other method is a single point on those of r²SCAN+rVV10. A film is a bulk cell, strained from its own composition's stress-free polar phase. A barrier is its top over the starting state, so it leaves out the larger climb from any lower structure on the way. Barriers have no measured values. The nearest checks against measurements follow, for r²SCAN+rVV10. The steepest slope of a uniform reversal's energy against its polarisation, on the route where it's least, against the coercive fields along c of (111) HfO2 films with Ce, Y or Zr: 7.7 times as large on 5 values (mark 50%). This missed our marks. Films switch by nuclei and moving walls."], "members": [{"member": "n = 0 (Hf32O64)", "r²SCAN+rVV10": 90.6, "r²SCAN": 90.0, "PBEsol": 83.0, "HSE06": 81.9, "RPA@r²SCAN": 85.4}, {"member": "n = 1 (Hf30La2O63)", "r²SCAN+rVV10": 80.8, "r²SCAN": 77.1, "PBEsol": 70.0, "LDA": 67.4, "HSE06": 69.3}, {"member": "n = 2 (Hf28La4O62)", "note": "No value, as the reversed state relaxed to a structure nearer to the tetragonal phase."}]}, {"quantity": "the barrier to uniform reversal across the cation planes, in meV per formula unit", "methods_and_checks": ["DFT, from structures that the learned potential PET-MAD proposed. Each semilocal functional has its own relaxations, and any other method is a single point on those of r²SCAN+rVV10. A film is a bulk cell, strained from its own composition's stress-free polar phase. A barrier is its top over the starting state, so it leaves out the larger climb from any lower structure on the way. Barriers have no measured values. The nearest checks against measurements follow, for r²SCAN+rVV10. The steepest slope of a uniform reversal's energy against its polarisation, on the route where it's least, against the coercive fields along c of (111) HfO2 films with Ce, Y or Zr: 7.7 times as large on 5 values (mark 50%). This missed our marks. Films switch by nuclei and moving walls."], "members": [{"member": "n = 0 (Hf32O64)", "note": "Its own record lists a doubt. In LDA the band across the cation planes settled on another way than in r²SCAN+rVV10, so its top (142.1 meV per formula unit) isn't counted as this route's barrier.", "r²SCAN+rVV10": 164.6, "r²SCAN": 173.9, "PBEsol": 168.0, "HSE06": 188.9, "RPA@r²SCAN": 181.8}, {"member": "n = 1 (Hf30La2O63)", "r²SCAN+rVV10": 145.4, "r²SCAN": 152.5, "PBEsol": 144.8, "LDA": 143.0, "HSE06": 163.8}, {"member": "n = 2 (Hf28La4O62)", "note": "The polar phase isn't kept in LDA. Its own record lists a doubt. The cell that is listed as the polar phase is strongly distorted, and lies 25% of the way to the antipolar phase.", "r²SCAN": 184.1, "PBEsol": 177.0, "HSE06": 191.9}]}, {"quantity": "the barrier on the lowest free path found, in meV per formula unit", "methods_and_checks": ["DFT, from structures that the learned potential PET-MAD proposed. Each semilocal functional has its own relaxations, and any other method is a single point on those of r²SCAN+rVV10. A film is a bulk cell, strained from its own composition's stress-free polar phase. A barrier is its top over the starting state, so it leaves out the larger climb from any lower structure on the way. On a free path the rows of atoms needn't reverse in step, so its barrier depends on the cell's size. The main method is r²SCAN+rVV10. The other methods have only the saddle that is highest in the main one. Barriers have no measured values. The nearest checks against measurements follow, for r²SCAN+rVV10. The steepest slope of a uniform reversal's energy against its polarisation, on the route where it's least, against the coercive fields along c of (111) HfO2 films with Ce, Y or Zr: 7.7 times as large on 5 values (mark 50%). This missed our marks. Films switch by nuclei and moving walls."], "members": [{"member": "n = 0 (Hf32O64)", "r²SCAN+rVV10": 33.2, "r²SCAN": 34.0, "PBEsol": 32.2, "LDA": 34.0, "HSE06": 36.1}, {"member": "n = 1 (Hf30La2O63)", "r²SCAN+rVV10": 31.2, "r²SCAN": 30.2, "PBEsol": 28.8, "LDA": 31.8, "HSE06": 31.2}, {"member": "n = 2 (Hf28La4O62)", "note": "The polar phase isn't kept in LDA. Not every route had a reversed state to search towards. Its own record lists a doubt. The cell that is listed as the polar phase is strongly distorted, and lies 25% of the way to the antipolar phase.", "r²SCAN": 76.5, "PBEsol": 76.5, "HSE06": 78.1}]}, {"quantity": "the polarisation that reverses by the tetragonal structure, in μC/cm²", "methods_and_checks": ["DFT, from structures that the learned potential PET-MAD proposed. Each semilocal functional has its own relaxations, and any other method is a single point on those of r²SCAN+rVV10. A film is a bulk cell, strained from its own composition's stress-free polar phase. The nearest checks against measurements follow, for r²SCAN+rVV10. The polarisation by the tetragonal route, against spontaneous ones inferred from Y-doped HfO2 films: 12% off on 3 values (mark 20%). This met our marks. That polarisation, against √3 times the remanent one of (111) HfO2 films with Ce, Y or Zr: 2.1 times as large on 5 values (mark 20%); the changes are 46% off; 2 of 2 go the right way. This missed our marks. A remanent value counts only the part of a film that is polar and switches."], "members": [{"member": "n = 0 (Hf32O64)", "r²SCAN+rVV10": 60.4, "r²SCAN": 58.7, "PBEsol": 60.4, "LDA": 62.2}, {"member": "n = 1 (Hf30La2O63)", "r²SCAN+rVV10": 52.8, "r²SCAN": 51.5, "PBEsol": 52.8, "LDA": 53.7}, {"member": "n = 2 (Hf28La4O62)", "note": "No value, as the reversed state relaxed to a structure nearer to the tetragonal phase."}], "agreement": {"margin": 0.3, "all methods": {"on_each_member's_sign": {"agree": 2, "disagree": 0}, "on_each_pair's_order": {"agree": 1, "disagree": 0}}, "r²SCAN against r²SCAN+rVV10": {"on_each_member's_sign": {"agree": 2, "disagree": 0}, "on_each_pair's_order": {"agree": 1, "disagree": 0}, "mean_difference": -1.5, "mean_absolute_difference_as_percent_of_the_mean_size": 2.7, "mean_absolute_difference_in_changes_between_members_as_percent_of_their_mean_size": 5.3}, "PBEsol against r²SCAN+rVV10": {"on_each_member's_sign": {"agree": 2, "disagree": 0}, "on_each_pair's_order": {"agree": 1, "disagree": 0}, "mean_difference": 0.0, "mean_absolute_difference_as_percent_of_the_mean_size": 0.0, "mean_absolute_difference_in_changes_between_members_as_percent_of_their_mean_size": 0.0}, "LDA against r²SCAN+rVV10": {"on_each_member's_sign": {"agree": 2, "disagree": 0}, "on_each_pair's_order": {"agree": 1, "disagree": 0}, "mean_difference": 1.35, "mean_absolute_difference_as_percent_of_the_mean_size": 2.4, "mean_absolute_difference_in_changes_between_members_as_percent_of_their_mean_size": 11.8}}}, {"quantity": "the polarisation that reverses across the cation planes, in μC/cm²", "methods_and_checks": ["DFT, from structures that the learned potential PET-MAD proposed. Each semilocal functional has its own relaxations, and any other method is a single point on those of r²SCAN+rVV10. A film is a bulk cell, strained from its own composition's stress-free polar phase. The nearest checks against measurements follow, for r²SCAN+rVV10. The polarisation by the tetragonal route, against spontaneous ones inferred from Y-doped HfO2 films: 12% off on 3 values (mark 20%). This met our marks. That polarisation, against √3 times the remanent one of (111) HfO2 films with Ce, Y or Zr: 2.1 times as large on 5 values (mark 20%); the changes are 46% off; 2 of 2 go the right way. This missed our marks. A remanent value counts only the part of a film that is polar and switches."], "members": [{"member": "n = 0 (Hf32O64)", "r²SCAN+rVV10": 66.7, "r²SCAN": 67.8, "PBEsol": 66.7, "LDA": 67.1}, {"member": "n = 1 (Hf30La2O63)", "r²SCAN+rVV10": 65.1, "r²SCAN": 66.3, "PBEsol": 65.7, "LDA": 66.2}, {"member": "n = 2 (Hf28La4O62)", "note": "The polar phase isn't kept in LDA. Its own record lists a doubt. The cell that is listed as the polar phase is strongly distorted, and lies 25% of the way to the antipolar phase.", "r²SCAN": 77.9, "PBEsol": 78.6}]}]}